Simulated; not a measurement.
{"material": "amorphous Al₀.₈Si₀.₂O₁.₃₇N₀.₁₅ on GaAs", "family": "amorphous insulators on silicon, germanium and other cubic channels", "design": {"channel": "GaAs", "host": "Al", "guest": "Si", "share": 0.2, "nitrogen": 0.1}, "what": "one cell of amorphous Al₀.₈Si₀.₂O₁.₃₇N₀.₁₅", "formula": "Al40N8O68Si10", "method": "Quenched from the melt with the learned potential PET-MAD, which also gave the vibrations, and relaxed with its cell in r²SCAN (our DFT code). The gap with vibrations is from one snapshot, so its difference from the gap at rest is noisy. A gap is at Γ. It passes over one filled level for every 20 anions, and up to as many empty ones that are spread over fewer than ten atoms. Our DFT code is version 0.2.0, and VASP is version 6.6.1, in our patched build r10. PET-MAD gives forces in two ways, as the gradient of its energy and by a quicker direct prediction, which needn't agree with it. This cell was quenched with the gradient, and the glasses in the method's own check against measurements with the direct forces. The optical permittivity is from r²SCAN in VASP.", "check_against_measurements": {"summary": "This method failed its check, against internal photoemission from one group on 12 channels and photoemission from seven groups on silicon. Between channels, a change in the insulator's conduction edge over the channel's valence edge was 0.68 eV off (root mean square), where 0.5 was allowed and predicting no change gives 0.70. A change of insulator was 0.69 eV off for electrons, against 0.64, and 0.87 for holes, against 0.92. Without silica, both were about twice as far off as predicting no change. Against internal photoemission, the conduction edges of insulators other than silica lay 0.5 eV too low on silicon, on average, and 0.5 eV too high on germanium. Barriers for holes were 0.7 eV too high on average, and Al₂O₃'s and HfO₂'s on silicon 0.9 to 2.3 eV too high. Nine of the alloy channels weren't compared, SiGe among them. The channel's gap, which the barrier for electrons subtracts, is unchecked, as are the density, the permittivity and the bonds.", "properties": {}}, "caveats": ["By our own rule, a cell is partly crystallised if its cations' strongest Bragg peak is over half a perfect crystal's. Glassy ones have 0.15 to 0.4 of it, and some lie between.", "The hybrid's gaps of these glasses can miss those of real films by about 2 eV either way. Silica's is 9.9 eV against a measured 8.9 (Afanas'ev and Stesmans, 2000)."], "quench_ps": 13.8, "partly_crystallised": false, "density_g_cm3": 2.787, "optical_permittivity_zz": 2.672, "gap_ev": {"r2scan": 4.251, "hse06": 5.209, "dielectric_dependent_pbe0": 7.104, "dielectric_dependent_pbe0_with_vibrations": 6.877}, "cations": {"Al": {"anions_around": 4.45, "median_bond_angstrom": 1.818}, "Si": {"anions_around": 4.0, "median_bond_angstrom": 1.636}}, "largest_force_left_ev_angstrom": 0.024, "structure_from_learned_potential": {"lattice_angstrom": [[11.538, 0.0, 0.0], [0.0, 11.538, 0.0], [0.0, 0.0, 11.538]], "sites_fractional": [["Al", 0.4728, 0.2595, 0.0635], ["Si", 0.1206, 0.1674, 0.6113], ["Al", 0.6988, 0.5696, 0.5133], ["O", 0.015, 0.6596, 0.4237], ["O", 0.1735, 0.1589, 0.0484], ["O", 0.7016, 0.7204, 0.5391], ["Al", 0.1612, 0.6393, 0.4586], ["O", 0.1072, 0.8591, 0.5905], ["N", 0.1598, 0.7957, 0.0573], ["O", 0.8249, 0.0922, 0.2915], ["Al", 0.1465, 0.4579, 0.2687], ["Al", 0.3745, 0.9899, 0.1832], ["O", 0.9864, 0.2066, 0.6458], ["N", 0.4928, 0.819, 0.4359], ["Al", 0.5598, 0.7657, 0.5744], ["Al", 0.4908, 0.7797, 0.0385], ["Al", 0.4369, 0.7943, 0.7593], ["O", 0.3421, 0.8314, 0.2417], ["Si", 0.4638, 0.4132, 0.4775], ["O", 0.7723, 0.9482, 0.1286], ["Si", 0.5663, 0.9258, 0.375], ["Al", 0.7856, 0.9959, 0.4133], ["O", 0.857, 0.0806, 0.5162], ["Al", 0.8797, 0.7236, 0.483], ["O", 0.3848, 0.6713, 0.0685], ["O", 0.377, 0.1874, 0.3505], ["O", 0.2022, 0.5855, 0.9485], ["O", 0.5051, 0.2767, 0.517], ["Si", 0.34, 0.3082, 0.2781], ["O", 0.5074, 0.096, 0.6984], ["O", 0.7283, 0.0498, 0.7278], ["Al", 0.9888, 0.9722, 0.535], ["O", 0.9471, 0.5188, 0.811], ["O", 0.8628, 0.3337, 0.4285], ["O", 0.5996, 0.7901, 0.1412], ["Al", 0.3444, 0.5763, 0.6625], ["O", 0.9503, 0.9872, 0.6897], ["N", 0.7111, 0.47, 0.8643], ["O", 0.8181, 0.1484, 0.058], ["O", 0.5697, 0.9937, 0.8856], ["O", 0.2773, 0.9169, 0.432], ["Al", 0.8571, 0.5038, 0.9297], ["Al", 0.2605, 0.0798, 0.4079], ["O", 0.4868, 0.0068, 0.2924], ["O", 0.551, 0.7464, 0.8995], ["Si", 0.6033, 0.0015, 0.7506], ["Al", 0.956, 0.3564, 0.1595], ["Al", 0.1884, 0.1176, 0.8972], ["O", 0.9371, 0.6918, 0.6308], ["Al", 0.3436, 0.0746, 0.715], ["Al", 0.0456, 0.9004, 0.0333], ["Al", 0.907, 0.3145, 0.5704], ["O", 0.1878, 0.5941, 0.1965], ["O", 0.174, 0.2941, 0.5834], ["O", 0.9853, 0.4522, 0.5662], ["O", 0.9612, 0.5977, 0.0442], ["O", 0.3565, 0.2543, 0.7181], ["O", 0.5672, 0.8761, 0.6916], ["Al", 0.237, 0.9488, 0.5785], ["O", 0.6338, 0.2318, 0.3277], ["O", 0.8186, 0.586, 0.422], ["Al", 0.363, 0.5894, 0.9314], ["Al", 0.9142, 0.5468, 0.6717], ["O", 0.0063, 0.22, 0.203], ["O", 0.3377, 0.4785, 0.7979], ["O", 0.3346, 0.9099, 0.7], ["Al", 0.7817, 0.2505, 0.3269], ["Al", 0.1087, 0.565, 0.0647], ["O", 0.3329, 0.0816, 0.5532], ["Al", 0.2654, 0.7259, 0.1522], ["Al", 0.7642, 0.2881, 0.0659], ["N", 0.3548, 0.3282, 0.1346], ["O", 0.2177, 0.2957, 0.8961], ["O", 0.889, 0.8771, 0.4535], ["O", 0.1016, 0.7964, 0.8015], ["Si", 0.355, 0.8102, 0.3835], ["O", 0.8042, 0.3338, 0.2046], ["Si", 0.7204, 0.8344, 0.1876], ["O", 0.6173, 0.3054, 0.0277], ["Al", 0.1069, 0.1139, 0.1787], ["Al", 0.634, 0.6145, 0.9045], ["N", 0.172, 0.0853, 0.7282], ["Si", 0.8724, 0.7092, 0.0498], ["Si", 0.8574, 0.0577, 0.1537], ["O", 0.4507, 0.1123, 0.0898], ["O", 0.4388, 0.3098, 0.9171], ["Al", 0.4495, 0.0275, 0.9638], ["O", 0.9229, 0.8229, 0.9927], ["Al", 0.086, 0.7239, 0.6668], ["Al", 0.5275, 0.1595, 0.3978], ["O", 0.4152, 0.4063, 0.3472], ["Al", 0.2164, 0.3067, 0.056], ["N", 0.1849, 0.6026, 0.6204], ["Al", 0.7197, 0.3928, 0.7259], ["O", 0.5078, 0.5281, 0.9401], ["O", 0.9951, 0.0038, 0.1437], ["O", 0.7703, 0.6469, 0.9733], ["O", 0.6246, 0.0303, 0.4544], ["Al", 0.192, 0.7408, 0.9128], ["O", 0.3374, 0.0763, 0.8762], ["O", 0.9922, 0.4613, 0.2699], ["Al", 0.4988, 0.2428, 0.6646], ["O", 0.1088, 0.4103, 0.0972], ["O", 0.794, 0.2728, 0.6686], ["O", 0.5769, 0.3422, 0.7446], ["O", 0.2354, 0.0521, 0.2462], ["Al", 0.0733, 0.9526, 0.7712], ["O", 0.3554, 0.4536, 0.5625], ["O", 0.1613, 0.4919, 0.4175], ["O", 0.8199, 0.7348, 0.1797], ["Al", 0.574, 0.3925, 0.9002], ["O", 0.7698, 0.5018, 0.632], ["O", 0.6958, 0.8816, 0.3237], ["Al", 0.9448, 0.5001, 0.4092], ["O", 0.4078, 0.9088, 0.0487], ["O", 0.2021, 0.3172, 0.2941], ["O", 0.2894, 0.6922, 0.4067], ["N", 0.1175, 0.0698, 0.4964], ["Al", 0.8505, 0.1116, 0.6675], ["O", 0.0847, 0.9977, 0.9179], ["Si", 0.3324, 0.3388, 0.8267], ["Al", 0.1821, 0.4404, 0.5591], ["O", 0.8807, 0.3782, 0.0158], ["O", 0.3316, 0.7234, 0.8502], ["N", 0.4628, 0.6753, 0.6577], ["O", 0.5734, 0.4952, 0.4877]]}, "structure_after_r2scan": {"lattice_angstrom": [[11.42, 0.224, -0.186], [0.224, 11.312, 0.189], [-0.186, 0.189, 11.817]], "sites_fractional": [["Al", 0.475, 0.259, 0.0649], ["Si", 0.1172, 0.1697, 0.609], ["Al", 0.7006, 0.5743, 0.5098], ["O", 0.0088, 0.6709, 0.4219], ["O", 0.1736, 0.1534, 0.0458], ["O", 0.7038, 0.7253, 0.5437], ["Al", 0.1563, 0.6463, 0.4615], ["O", 0.1131, 0.8543, 0.5775], ["N", 0.1546, 0.7894, 0.0508], ["O", 0.8316, 0.088, 0.2879], ["Al", 0.1477, 0.4597, 0.2766], ["Al", 0.375, 0.9873, 0.1783], ["O", 0.9803, 0.2085, 0.6393], ["N", 0.4944, 0.8087, 0.4365], ["Al", 0.5588, 0.7662, 0.5827], ["Al", 0.4893, 0.7729, 0.04], ["Al", 0.437, 0.7894, 0.7655], ["O", 0.3353, 0.8242, 0.2422], ["Si", 0.4694, 0.4173, 0.4764], ["O", 0.7657, 0.9471, 0.1332], ["Si", 0.5675, 0.9119, 0.3688], ["Al", 0.7821, 0.9997, 0.4089], ["O", 0.845, 0.0941, 0.5064], ["Al", 0.8743, 0.7292, 0.4854], ["O", 0.3849, 0.6651, 0.0683], ["O", 0.3939, 0.1802, 0.3534], ["O", 0.203, 0.5791, 0.9515], ["O", 0.5122, 0.2769, 0.5239], ["Si", 0.3494, 0.3068, 0.2804], ["O", 0.5043, 0.0946, 0.7007], ["O", 0.7293, 0.0475, 0.7262], ["Al", 0.9922, 0.974, 0.5301], ["O", 0.9471, 0.5215, 0.815], ["O", 0.8772, 0.3475, 0.4267], ["O", 0.6015, 0.7801, 0.1403], ["Al", 0.3479, 0.5715, 0.6592], ["O", 0.9504, 0.986, 0.6776], ["N", 0.7097, 0.4696, 0.8593], ["O", 0.8193, 0.1486, 0.0592], ["O", 0.5755, 0.9931, 0.8872], ["O", 0.2837, 0.9204, 0.4312], ["Al", 0.8566, 0.5053, 0.928], ["Al", 0.2639, 0.0855, 0.4082], ["O", 0.4941, 0.9846, 0.273], ["O", 0.5426, 0.7496, 0.9006], ["Si", 0.6059, 0.998, 0.7545], ["Al", 0.96, 0.3606, 0.1615], ["Al", 0.1864, 0.1193, 0.8953], ["O", 0.9371, 0.6963, 0.6302], ["Al", 0.3397, 0.0739, 0.7163], ["Al", 0.0382, 0.9011, 0.0266], ["Al", 0.8981, 0.326, 0.5718], ["O", 0.1918, 0.5908, 0.1982], ["O", 0.172, 0.2971, 0.5873], ["O", 0.986, 0.4571, 0.58], ["O", 0.9627, 0.5991, 0.037], ["O", 0.3516, 0.254, 0.7233], ["O", 0.5707, 0.8724, 0.6981], ["Al", 0.2402, 0.9477, 0.5736], ["O", 0.6521, 0.2345, 0.3487], ["O", 0.8177, 0.5923, 0.4219], ["Al", 0.361, 0.5858, 0.9322], ["Al", 0.9116, 0.5523, 0.6783], ["O", 0.0167, 0.2214, 0.2082], ["O", 0.3344, 0.4788, 0.796], ["O", 0.3354, 0.9082, 0.6988], ["Al", 0.7992, 0.2517, 0.3341], ["Al", 0.1115, 0.5654, 0.0664], ["O", 0.3282, 0.0854, 0.5568], ["Al", 0.2664, 0.7221, 0.1499], ["Al", 0.7666, 0.2918, 0.0722], ["N", 0.3555, 0.324, 0.1386], ["O", 0.2155, 0.2959, 0.8977], ["O", 0.8882, 0.884, 0.4557], ["O", 0.0985, 0.8008, 0.7958], ["Si", 0.3541, 0.8063, 0.382], ["O", 0.8091, 0.3323, 0.2079], ["Si", 0.7204, 0.8273, 0.1892], ["O", 0.618, 0.3077, 0.0318], ["Al", 0.1085, 0.1083, 0.174], ["Al", 0.6296, 0.6142, 0.8978], ["N", 0.1676, 0.0885, 0.73], ["Si", 0.8685, 0.7108, 0.043], ["Si", 0.8552, 0.0519, 0.1546], ["O", 0.4539, 0.109, 0.0845], ["O", 0.4378, 0.3082, 0.9199], ["Al", 0.4538, 0.0242, 0.9636], ["O", 0.9121, 0.8297, 0.9869], ["Al", 0.0867, 0.728, 0.6649], ["Al", 0.5433, 0.1675, 0.4144], ["O", 0.4247, 0.4053, 0.3467], ["Al", 0.2167, 0.3031, 0.056], ["N", 0.1835, 0.6021, 0.6197], ["Al", 0.7125, 0.3952, 0.7243], ["O", 0.5079, 0.527, 0.9381], ["O", 0.9957, 0.9991, 0.1411], ["O", 0.7658, 0.6481, 0.9682], ["O", 0.6214, 0.0198, 0.4466], ["Al", 0.1876, 0.7385, 0.9104], ["O", 0.3363, 0.0711, 0.8748], ["O", 0.9917, 0.471, 0.2635], ["Al", 0.4921, 0.2457, 0.668], ["O", 0.1098, 0.4082, 0.0999], ["O", 0.784, 0.2751, 0.6602], ["O", 0.5723, 0.341, 0.7486], ["O", 0.2411, 0.0557, 0.2471], ["Al", 0.0699, 0.9611, 0.7716], ["O", 0.368, 0.4554, 0.5616], ["O", 0.1402, 0.4937, 0.4242], ["O", 0.8255, 0.7285, 0.1728], ["Al", 0.5741, 0.3893, 0.8989], ["O", 0.7712, 0.5024, 0.6316], ["O", 0.7005, 0.8675, 0.3233], ["Al", 0.9497, 0.509, 0.4011], ["O", 0.4045, 0.9059, 0.0482], ["O", 0.2136, 0.3201, 0.3085], ["O", 0.2868, 0.6898, 0.4125], ["N", 0.1167, 0.0737, 0.4962], ["Al", 0.843, 0.1132, 0.656], ["O", 0.0774, 0.0024, 0.9145], ["Si", 0.3286, 0.3379, 0.8284], ["Al", 0.1498, 0.4459, 0.5698], ["O", 0.8799, 0.3816, 0.0219], ["O", 0.3261, 0.7217, 0.8502], ["N", 0.467, 0.6713, 0.6666], ["O", 0.5796, 0.4981, 0.4812]]}, "run_times": ["r²SCAN and HSE06 on the channel's crystal in our DFT code (8 atoms): 46 s on 16 vCPUs (Intel Xeon).", "melt and quench of the insulator on the channel with PET-MAD, 10 runs (251 atoms): 688 to 3,510 s each on 16 vCPUs (AMD EPYC, Intel Xeon).", "r²SCAN relaxation of the stack in our DFT code, 10 runs (251 atoms): 150 to 389 s each on 16 vCPUs (AMD EPYC, Intel Xeon).", "melt, quench and vibrations of the glass with PET-MAD, on its energy's gradient, 6 runs (126 atoms): 3,563 to 4,155 s each on 4 vCPUs (AMD EPYC).", "r²SCAN relaxation of the glass in our DFT code, 6 runs (126 atoms): 113 to 587 s each on 16 vCPUs (AMD EPYC, Intel Xeon).", "levels of the glass in our DFT code, once with HSE06 and twice with dielectric-dependent PBE0, 6 runs (126 atoms): 143 to 424 s each on 16 vCPUs (AMD EPYC, Intel Xeon)."]}